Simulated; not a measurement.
{"step": "TiCpCl3* + Al(CH3)2Cl* → TiCpCl2* + Al(CH3)2Cl2*", "abbreviations": {"Cp": "cyclopentadienyl, C5H5"}, "face": "Al₃Ti(110)", "about": "Part of a network of reactions for the thermal atomic layer deposition of Al3Ti on itself. The slab was cut from the crystal at rev-vdW-DF2's lattice (a = 3.833, c = 8.610 Å), and is 8.1 Å thick, with its lowest 57% of atoms held and Al outermost. In rev-vdW-DF2 it had the lowest surface energy of 23 endings of 9 low-index faces that aren't polar, each in its smallest cell, at chemical potentials midway between those of the film's equilibria with its two neighbouring solids. In rev-vdW-DF2's tests of this slab with Cl, CO and an adatom, a finer k-mesh than the energies' moved an energy of adsorption by up to 0.03 eV (1.9%), a wider cell (where the site was the same) by 0.007 eV (0.5%), and more held layers by 0.07 eV (4.5%), where the percentages are of those energies' mean size.", "method": "Plane-wave PAW DFT in our DFT code. rev-vdW-DF2 made the structures and vibrations, from starts that learned potentials proposed, and r²SCAN+rVV10, optB88-vdW and RPBE are single points on those structures. optB88-vdW is close kin to rev-vdW-DF2, so their agreement shows little, and RPBE has no dispersion, so it binds large fragments too weakly. A star marks what is adsorbed. Each fragment is alone in its cell on a clean face, where a film that grows is crowded and rough. Energies are electronic, with no zero-point energy unless they say so. The slab is Al88Ti24, with its lowest 64 atoms held, in a cell of 1.87 nm² by 27.5 Å, with a dipole correction. Its k-mesh is 2×2 shifted for structures and 2×2 shifted for energies, which are extrapolated from a Gaussian smearing of 0.2 eV. Each energy had a search for lower electronic states. rev-vdW-DF2's also tested for a magnet, and the other methods have spin only where it found one. Wavenumbers are with the slab held still, so by the reduced mass the stretch of a bond to one of its atoms is too low, by up to about half where that atom is much the lighter. Reactants and products are each at their lowest found, and apart, from runs that aren't among those timed here. For a metal complex that any cycle doses, a whole silane, H2, O2, O3 and N2O, that is only among the forms in which it lands from the gas. Atoms count as bonded within 1.22 times the sum of their covalent radii plus 0.1 Å, and hollows of different stacking aren't told apart.", "search": "The learned potential PET-MAD began 36 scans and 80 guesses with the bonds half made, and refined the lowest. Another learned potential climbed from 32 copies of the lowest tops. DFT tried 2 of the lowest paths, and a lower one may exist. Moves between sites and conformers are taken to be faster than the step. One calculator jumped between all these structures, which is the likely cause of any warning on its trajectory's energy.", "known_errors": ["Against 15 barriers of small molecules on Ru, Rh, Ir and NiAl, derived from measurements (three are those of functionals that match molecular beams, one of them RPBE), the mean absolute error was 0.41 eV (46% of the mean size) in rev-vdW-DF2, 0.50 (55%) in r²SCAN+rVV10, 0.35 (39%) in optB88-vdW and 0.16 (18%) in RPBE. On average rev-vdW-DF2 put the 7 from the gas 0.56 eV (77%) too low, the 5 splittings on the surface 0.29 eV (31%) too low and the 3 recombinations 0.28 eV (22%) too high. In rev-vdW-DF2, 29 differences between them of over 0.2 eV (0.87 on average) were 58% off, and 86% had the right sign. So rev-vdW-DF2 missed our pass mark (0.2 eV and 25%, with differences under 50% off and 85% right in sign). RPBE met it. Trends between faces are barely tested. No measured case had a halogen, a precursor or a large ligand, or was on Mo or a silicide.", "In all 26 whole reactions that were checked against tabulated enthalpies (of metal halides, carbonyls and RuO₄), all four methods put the way from the gaseous precursor to the film too far uphill, by a mean 1.6 to 1.9 eV a molecule (47% to 57% of the mean size). Their spread doesn't show this error, and how it's shared among the steps is unknown.", "A random 162 steps were searched again on PET-MAD alone, about three times as hard and from another seed. In rev-vdW-DF2 its top was over 0.1 eV lower (about 14% of a typical barrier) in 24, and that much higher in 11. Only 10 of the lower ones were converged saddles that lead to the products, and those were at most 0.5 eV lower.", "As a test of the program alone, VASP made r²SCAN+rVV10 single points on the same structures for 1099 steps of smaller fragments without spin. Its barriers differed from our DFT code's by a mean 0.004 eV (0.6% of their mean size), and by at most 0.03."], "outcome": "On the lowest proposed path DFT couldn't converge this step's saddle, so the barrier is only an estimate, which may be too high or too low. The top is no stationary point: DFT relaxed it with its reacting coordinates held where PET-MAD's path was highest, and with springs on any other bond within the adsorbate that was about to part. ", "reaction_energy_eV": {"rev-vdW-DF2": -1.0, "r²SCAN+rVV10": -1.0, "optB88-vdW": -1.01, "RPBE": -0.81, "range": "0.20 eV, 21% of their mean size (0.01 eV without RPBE)", "signs": "agree"}, "in_rev-vdW-DF2": {"apart": {"TiCpCl3*": "Cl to 1 Al (×2)", "Al(CH3)2Cl*": "Al to 4 Al and 1 Ti; Cl to 2 Al", "Al(CH3)2Cl2*": "Cl to 1 Al (×2)", "TiCpCl2*": "Ti to 4 Al and 1 Ti; Cl to 1 Al (×2)"}, "at_the_top": {"bonds_to_the_slab_Å": {"Cl12–Al(s)": [2.36], "Cl13–Al(s)": [2.47], "Cl14–Al(s)": [2.43], "Al15–Al(s)": [2.72, 2.97, 2.99, 3.1], "Al15–Ti(s)": [2.79], "C16–Al(s)": [2.1], "Cl24–Al(s)": [2.46]}, "own_bonds_Å": {"Ti1–C2": 2.34, "Ti1–C4": 2.3, "C2–C4": 1.43, "Ti1–C6": 2.32, "C4–C6": 1.42, "Ti1–C8": 2.36, "C6–C8": 1.42, "Ti1–C10": 2.37, "C2–C10": 1.41, "C8–C10": 1.42, "Ti1–Cl12": 2.52, "Ti1–Cl13": 2.39, "Ti1–Cl14": 2.4, "Al15–C16": 2.42, "Al15–C20": 1.99, "Al15–Cl24": 2.36}, "bader_charge_e": -2.14, "bader_charges_e": {"Ti1": 1.6, "C2": -0.14, "C4": -0.15, "C6": -0.14, "C8": -0.13, "C10": -0.13, "Cl12": -0.8, "Cl13": -0.77, "Cl14": -0.77, "Al15": 1.34, "C16": -0.83, "C20": -0.69, "Cl24": -0.87}, "work_function_eV": {"clean": 4.31, "with_it": 3.97}, "d_band_centre_of_the_bonded_atoms_when_clean_eV": 1.23, "moment_of_the_cell_μB": 1.01, "largest_move_of_a_slab_atom_Å": 0.2, "wavenumbers_cm-1": "32 37 42 50 58 65 68 83 89 105 107 116 130 139 146 161 167 179 189 191 206 219 222 243 252 269 280 293 333 373 395 577 585 591 596 623 640 682 798 806 812 825 828 888 901 1003 1014 1056 1057 1124 1170 1204 1252 1354 1363 1375 1393 1398 1406 1420 1433 2903 2909 2963 2976 2996 3005 3131 3137 3147 3151 3159", "structure_Å": "Ti1 0.00 0.00 3.31; C2 1.14 -0.99 5.10; H3 2.00 -1.63 4.91; C4 1.17 0.43 5.25; H5 2.05 1.06 5.18; C6 -0.17 0.88 5.46; H7 -0.48 1.91 5.59; C8 -1.01 -0.26 5.42; H9 -2.10 -0.25 5.50; C10 -0.21 -1.41 5.20; H11 -0.57 -2.43 5.08; Cl12 2.29 -0.19 2.29; Cl13 -2.08 -0.90 2.55; Cl14 -0.02 2.25 2.48; Al15 5.08 1.38 1.52; C16 7.31 1.92 2.28; H17 6.55 1.93 3.08; H18 7.97 1.07 2.50; H19 7.88 2.85 2.47; C20 4.17 2.45 2.93; H21 4.68 3.41 3.08; H22 3.12 2.66 2.67; H23 4.18 1.91 3.89; Cl24 5.48 -0.78 2.40; Al(s) 2.51 0.48 0.04; Al(s) -2.18 -1.16 0.09; Al(s) 0.38 2.18 0.08; Ti(s) 4.92 1.34 -1.26; Al(s) 7.33 2.14 0.20; Al(s) 5.17 3.89 -0.09; Al(s) 4.76 -1.20 0.08"}}, "notes": ["TiCpCl3* is taken as it lands from the gas, with no full bond from its Ti to the slab. A form with one may be much lower, and may be the one in which it lands on another face.", "Whatever has over nine atoms other than H is in a wider cell than the rest. Each energy is taken against its own cell's clean slab.", "In rev-vdW-DF2, r²SCAN+rVV10, optB88-vdW the top lies below the reactants or the products, so the barrier is only the rise to the higher of those."], "doubts": ["Some of these results are doubtful; see the notes after them."], "notes_on_the_results": {"doubts": ["TiCpCl3* has a moment in r²SCAN+rVV10 that differs from rev-vdW-DF2's by over 2 μB, so that energy may include the slab's own magnetism.", "TiCpCl2* has a moment in r²SCAN+rVV10 that differs from rev-vdW-DF2's by over 2 μB, so that energy may include the slab's own magnetism.", "The top has a moment in r²SCAN+rVV10 that differs from rev-vdW-DF2's by over 2 μB, so that energy may include the slab's own magnetism."]}, "run_times": ["a search for a fragment's poses with the learned potential PET-MAD (126 atoms): 794 s on 16 vCPUs (AMD EPYC).", "a search for a step's saddles with the learned potential PET-MAD (136 atoms): 7,356 s on 16 vCPUs (Intel Xeon).", "rev-vdW-DF2 search for a saddle and its ends in our DFT code, with the learned potential PET-MAD choosing the steps (136 atoms): 5,738 s on 16 vCPUs (Intel Xeon).", "rev-vdW-DF2 relaxation of a slab in our DFT code (112 atoms): 39 s on 16 vCPUs (AMD EPYC).", "rev-vdW-DF2 single point on a slab in our DFT code, with a search for lower electronic states, 3 runs (112 to 136 atoms): 21 to 766 s each on 16 vCPUs (AMD EPYC, Intel Xeon).", "r²SCAN+rVV10 single point on a slab in our DFT code, with a search for lower electronic states, 2 runs (112 to 136 atoms): 121 to 1,289 s each on 16 vCPUs (AMD EPYC).", "optB88-vdW single point on a slab in our DFT code, with a search for lower electronic states, 2 runs (112 to 136 atoms): 41 to 504 s each on 16 vCPUs (AMD EPYC, Intel Xeon).", "RPBE single point on a slab in our DFT code, with a search for lower electronic states, 2 runs (112 to 136 atoms): 27 to 585 s each on 16 vCPUs (AMD EPYC, Intel Xeon).", "searches for saddles and their ends with a learned potential, and not DFT (136 atoms): 14 s on one shared H100.", "rev-vdW-DF2 force constants of an adsorbate by finite differences in our DFT code, 4 runs (136 atoms): 2,035 to 3,861 s each on 16 vCPUs (Intel Xeon)."]}